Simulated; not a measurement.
{"formula": "Ti5Se4", "space_group": "I4/m", "property": "band gap", "method": {"name": "HSE06, without phonons or spin–orbit coupling", "program": "dft", "known_error": "In our tests HSE06 left no gap in two magnets that are measured to have one of about 1 eV or more."}, "notes": ["The calculation keeps the crystal's symmetry, so it could miss a gap that needs orbitals or charges to order, or atoms to pair."], "caution": "The crystal's structure or ground state is in some doubt; see the notes after the results.", "values": {"band_gap_eV": 0.0, "sizes_of_the_largest_moments_within_atomic_spheres_μB": {"Ti": 1.01}}, "structure": {"cell": {"a": 9.728, "c": 3.509}, "sites": [["Ti", "2a", 0, 0, 0], ["Ti", "8h", 0.3064, 0.3759, 0], ["Se", "8h", 0.0605, 0.2703, 0]], "relaxed_in": "r²SCAN", "starting_structure": "a calculated one from the Materials Project"}, "ground_state": {"method": "r²SCAN", "program": "dft", "energy_above_hull_meV_per_atom": 0, "band_gap_eV": 0.0, "magnetic_order": "antiferromagnetic", "kind_of_order_is_decided_in_this_method": false}, "notes_on_the_results": {"notes": ["The remaining notes are on the crystal's structure and ground state.", "The magnetic order is undecided, since the lowest states are too close to rank with confidence. Only some starts reach its moments, and DFT often gives such a metal moments that the real one lacks, so this one's may not be real.", "In its magnetic order, a distortion strains the crystal by up to 1.3% and shifts atoms by up to 0.05 Å, which is averaged out in the structure that is given."]}, "run_times": {"this_property": ["HSE06 single point with band energies (18 atoms, 48 k-points, bands at 11 k-points, spin-polarised): 29 min on 32 vCPUs (AMD EPYC).", "PBEsol+U single point, 6 runs (18 atoms, 8 k-points, spin-polarised): 32 s to 6.5 min each on 4 vCPUs (AMD EPYC), summing to 12 min.", "PBEsol+U single point (18 atoms, 8 k-points, spin-polarised): 66 s on 16 vCPUs (AMD EPYC).", "PBEsol+U search for the lowest filling of the orbitals (18 atoms, 8 k-points, spin-polarised, light settings): 7.7 min on 4 vCPUs (AMD EPYC).", "HSE06 single point (18 atoms, 48 k-points, spin-polarised): 7.7 min on 32 vCPUs (Intel Xeon).", "Together these used 21 vCPU-hours."]}}